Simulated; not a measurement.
{"fragment": "CH3CHCH2", "formula": "C3H6", "face": "Ir(111)", "about": "Part of a network of reactions for the thermal atomic layer deposition of Ir on itself. The slab was cut from the crystal at rev-vdW-DF2's lattice (a = 3.859 Å), and is 11.1 Å thick, with its lowest 67% of atoms held. In rev-vdW-DF2's tests of this slab with Cl, CO and an adatom, a finer k-mesh than the energies' moved an energy of adsorption by up to 0.02 eV (1.0%), a wider cell (where the site was the same) by 0.05 eV (2.3%), and more held layers by 0.06 eV (2.9%), where the percentages are of those energies' mean size.", "method": "Plane-wave PAW DFT. rev-vdW-DF2 made the structures and vibrations, from starts that learned potentials proposed, and r²SCAN+rVV10, optB88-vdW and RPBE are single points on those structures. optB88-vdW is close kin to rev-vdW-DF2, so their agreement shows little, and RPBE has no dispersion, so it binds large fragments too weakly. A star marks what is adsorbed. Each fragment is alone in its cell on a clean face, where a film that grows is crowded and rough. Energies are electronic, with no zero-point energy unless they say so. The slab is Ir96, with its lowest 64 atoms held, in a cell of 1.03 nm² by 27.5 Å, with a dipole correction. Its k-mesh is 2×2 shifted for structures and 3×3 shifted for energies, which are extrapolated from a Gaussian smearing of 0.2 eV. Each energy had a search for lower electronic states. rev-vdW-DF2's also tested for a magnet, and the other methods have spin only where it found one. Free molecules and solids were relaxed in rev-vdW-DF2 too, in cells and meshes of their own, and each method has one cutoff for them and the slab. Atoms count as bonded within 1.22 times the sum of their covalent radii plus 0.1 Å, and hollows of different stacking aren't told apart. Wavenumbers are with the slab held still, so by the reduced mass the stretch of a bond to one of its atoms is too low, by up to about half where that atom is much the lighter.", "search": "The learned potential PET-MAD relaxed 112 starts, which were made by docking it at random sites. It then tried 64 changes to the lowest. Another learned potential relaxed 144 more starts. DFT relaxed 4 of the proposed structures.", "known_errors": ["Against 9 binding energies of H, O and small molecules on Ru, Rh and Ir, derived from measurements, the mean absolute error was 0.33 eV (29% of the mean size) in rev-vdW-DF2, 0.49 (43%) in r²SCAN+rVV10, 0.33 (29%) in optB88-vdW and 0.29 (25%) in RPBE. In rev-vdW-DF2, all of them were too strong. RPBE's error is mostly that of NH₃ and two alkanes, which it binds too weakly or not at all. In rev-vdW-DF2, 7 differences between them of over 0.2 eV (0.61 on average) were 25% off, and 100% had the right sign. So rev-vdW-DF2 missed our pass mark (0.2 eV and 25%, with differences under 50% off and 85% right in sign). Trends between faces are barely tested. No measured case had a halogen, a precursor or a large ligand, or was on Mo or a compound.", "A random 75 early fragments were searched again, about three times as hard and from another seed. In rev-vdW-DF2 that found a state over 0.1 eV lower (3% of a mean formation energy) in 6 of them, by at most 0.8 eV. The larger ones among them had had about 50 to 65 starts on PET-MAD, where later ones have 112."], "adsorption_energy_eV": {"reaction": "CH3CHCH2(g) → CH3CHCH2*", "rev-vdW-DF2": -1.36, "r²SCAN+rVV10": -1.6, "optB88-vdW": -1.34, "RPBE": -0.36, "range": "1.24 eV, 106% of their mean size (0.26 eV without RPBE)", "signs": "agree"}, "formation_energy_eV": {"reaction": "3 CH4(g) → CH3CHCH2* + 3 H2(g)", "rev-vdW-DF2": 1.47, "r²SCAN+rVV10": 1.57, "optB88-vdW": 1.46, "RPBE": 2.67, "range": "1.21 eV, 68% of their mean size (0.11 eV without RPBE)", "signs": "agree"}, "desorption": {"about": "Whole, by detailed balance with an ideal gas, assuming that every collision sticks with no barrier, on 15 sites a nm². It may react sooner. The adsorbate's atoms vibrate harmonically on a rigid slab, with imaginary modes and those under 50 cm⁻¹ raised to that, which understates the entropy of what is loosely bound.", "°C": [200, 300, 400], "rev-vdW-DF2_zero_point_change_on_adsorbing_eV": 0.04, "free_energy_of_adsorption_at_10_Pa_eV": {"rev-vdW-DF2": [-0.03, 0.24, 0.51], "r²SCAN+rVV10": [-0.27, 0.0, 0.27], "optB88-vdW": [-0.01, 0.26, 0.53]}, "log10_rate_constant_per_s": {"rev-vdW-DF2": [3.8, 6.1, 7.8], "r²SCAN+rVV10": [1.2, 4.1, 6.0], "optB88-vdW": [4.0, 6.3, 8.0], "range": [2.8, 2.2, 2.0]}, "unbound_at_this_structure_or_too_weakly_bound_for_a_rate_in": ["RPBE"]}, "in_rev-vdW-DF2": {"bonded": "C to 1 Ir (×2)", "bonds_to_the_slab_Å": {"C1–Ir(s)": [2.14], "C4–Ir(s)": [2.16]}, "own_bonds_Å": {"C1–H2": 1.1, "C1–H3": 1.1, "C1–C4": 1.5, "C4–H5": 1.1, "C4–C6": 1.52, "C6–H7": 1.11, "C6–H8": 1.1, "C6–H9": 1.1}, "bader_charge_e": -0.09, "bader_charges_e": {"C1": -0.12, "H2": 0.03, "H3": 0.02, "C4": -0.08, "H5": 0.02, "C6": 0.02, "H7": 0.0, "H8": 0.0, "H9": 0.01}, "work_function_eV": {"clean": 5.75, "with_it": 5.21}, "d_band_centre_of_the_bonded_atoms_when_clean_eV": -2.13, "largest_move_of_a_slab_atom_Å": 0.13, "wavenumbers_cm-1": "62 109 146 230 256 364 422 538 682 861 908 952 1005 1036 1080 1152 1286 1343 1388 1415 1425 2900 2933 2939 2960 3002 3006", "poses_and_their_eV_above_it_on_the_structures_mesh": [["C to 1 Ir (×2)", 0.0], ["C to 1 Ir (×2)", 0.08]], "structure_Å": "C1 0.00 0.00 2.16; H2 -1.01 0.00 2.60; H3 0.61 0.81 2.59; C4 0.68 -1.34 2.20; H5 -0.03 -2.14 2.49; C6 1.94 -1.40 3.05; H7 1.67 -1.22 4.11; H8 2.66 -0.62 2.75; H9 2.44 -2.38 2.98; Ir(s) -0.33 0.53 0.11; Ir(s) 1.02 -1.82 0.12"}, "run_times": ["a search for a fragment's poses with the learned potential PET-MAD (105 atoms): 489 s on 16 vCPUs (AMD EPYC).", "relaxations with a learned potential, and not DFT (105 atoms): 11 s on one shared H100.", "rev-vdW-DF2 relaxation of a slab, 5 runs (96 to 105 atoms): 58 to 251 s each on 16 vCPUs (AMD EPYC).", "rev-vdW-DF2 single point on a slab, with a search for lower electronic states, 3 runs (96 to 105 atoms): 30 to 711 s each on 16 vCPUs (AMD EPYC).", "r²SCAN+rVV10 single point on a slab, with a search for lower electronic states, 2 runs (96 to 105 atoms): 206 to 336 s each on 16 vCPUs (AMD EPYC).", "optB88-vdW single point on a slab, with a search for lower electronic states, 2 runs (96 to 105 atoms): 52 to 117 s each on 16 vCPUs (AMD EPYC).", "RPBE single point on a slab, with a search for lower electronic states, 2 runs (96 to 105 atoms): 39 to 74 s each on 16 vCPUs (AMD EPYC).", "rev-vdW-DF2 force constants of an adsorbate by finite differences in the DFT code, 2 runs (105 atoms): 681 to 783 s each on 16 vCPUs (AMD EPYC)."]}